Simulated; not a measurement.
{"formula": "Cu2MgSnSe4", "space_group": "I-42m", "property": "lattice thermal conductivity", "of": {"temperature_K": 600}, "method": {"name": "the phonons' Boltzmann equation with three-phonon, four-phonon and isotope scattering, and wave-like tunnelling between branches, on forces from r²SCAN", "program": "The DFT code, phono3py 4.13 and FourPhonon 1.3, with our own scripts for the force constants", "known_error": "In our tests near 300 K, some in PBEsol, crystals that were too anharmonic for this method or had imaginary modes came out at 0.3 to 4 times the measured value."}, "notes": ["The crystal is taken as perfectly ordered, and any mixing of its elements on one kind of site, as in a solid solution, would usually lower the conductivity, and greatly if their masses differ widely.", "Wavevectors q are in the reciprocal axes of the conventional cell.", "The values leave out spin–orbit coupling.", "The remaining notes are on the crystal's structure and ground state.", "r²SCAN puts Cu's and Ag's filled d levels too high, so such a compound's gap is typically 0.6 to 1.1 eV too narrow, and can close."], "caution": "Some of these results are doubtful; see the notes after them.", "structure": {"cell": {"a": 5.799, "c": 11.425}, "sites": [["Cu", "4d", 0, 0.5, 0.25], ["Mg", "2a", 0, 0, 0], ["Sn", "2b", 0, 0, 0.5], ["Se", "8i", 0.2505, 0.2505, 0.1373]], "relaxed_in": "r²SCAN", "starting_structure": "a calculated one from the Open Quantum Materials Database"}, "values": {"conductivity_W_per_m_K": null}, "ground_state": {"method": "r²SCAN", "program": "dft", "energy_above_hull_meV_per_atom": 20, "magnetic_order": "none"}, "notes_on_the_results": {"notes": ["The conductivity isn't settled, since in displacements as large as thermal motion's at 600 K the cubic forces are 31.0% of the harmonic ones, and we trust force constants of the lattice at rest only up to 30%. Its phonons' widths are on average 7.2% of their frequencies. The fitted force constants give no imaginary phonon.", "The solution itself came to 2.09 W/(m K), as a mean over directions. That and the figures below may be far off, and count as no values. In our tests, crystals that were too anharmonic mostly came out at 0.4 to 0.9 times their measured conductivities, but CuI at 4 times. The force constants were fitted to the forces in 140 randomly displaced supercells, without the long-range forces of Born charges, for which the crystal's gap in r²SCAN is too narrow.", "By direction, the solution came to 2.18 W/(m K) in the plane of a and b, and 1.91 along c.", "The heat capacity is 1.70 MJ/(m³ K). In displacements as large as classical thermal motion's, the cubic forces are 31% of the harmonic ones. The strongest bonds set that figure, which says little of a loosely held atom. Over all the modes, most of which carry little heat, the phonons' widths are on average 7.2% of their frequencies, and would be 3.8% without four-phonon scattering. Four-phonon collisions make 30% of the scattering of those that carry the heat.", "Half of the heat is carried by phonons below 24 cm⁻¹, and nine tenths below 64, in a spectrum that reaches 302 and whose widest gap runs from 232 to 265. Half is carried by free paths of over 72 nm, in modes that hold 0.33% of the heat capacity. Half is carried by phonons that are faster than 2.1 km/s, and half by those that live longer than 32 ps. These medians follow whichever modes still carry the heat, so more scattering can raise them.", "By frequency, 32% of the heat is carried below 20 cm⁻¹, and from there, in steps of 10 cm⁻¹, the shares are 29, 16, 9, 4, 3, 2 and 2%, with 4% above 90. By branch, counted from the lowest at each wavevector, the first 6 carry 34, 31, 22, 1, 2 and 2%, and the other 18 together 8%.", "These are the 8 modes with the largest shares of the heat on this mesh of 1,210 wavevectors, each with its number of equivalent wavevectors, its frequency, speed and lifetime, and their joint share: branch 3 at q = (1/11, 0, 0), ×4, 20 cm⁻¹, 3.8 km/s, 74 ps, 6.9%; branch 1 at q = (1/11, 0, 0), ×4, 12 cm⁻¹, 2.3 km/s, 140 ps, 5.0%; branch 2 at q = (1/11, 0, 0), ×4, 13 cm⁻¹, 2.5 km/s, 120 ps, 4.8%; branch 2 at q = (1/11, 0, 1/5), ×8, 19 cm⁻¹, 2.4 km/s, 61 ps, 4.1%; branch 1 at q = (1/11, 0, 1/5), ×8, 13 cm⁻¹, 1.6 km/s, 120 ps, 3.9%; branch 3 at q = (0, 0, 1/5), ×2, 23 cm⁻¹, 3.9 km/s, 66 ps, 3.7%; branch 3 at q = (1/11, 0, 1/5), ×8, 33 cm⁻¹, 4.0 km/s, 18 ps, 3.4%; branch 2 at q = (1/11, 1/11, 1/5), ×8, 18 cm⁻¹, 1.8 km/s, 79 ps, 2.8%. The modes nearest Γ also stand for the longer waves that the mesh misses, so their shares, and those of the lowest frequencies, depend on the mesh. The four-phonon rates are sampled at random, so the lifetime and share of a mode that is scattered mostly that way can be far off.", "It would be 42% higher without four-phonon scattering, the same with one isotope of each element, and 1% lower by relaxation times, which treat every collision as resisting the flow. Tunnelling between modes gives 8% of it, or 0.16 W/(m K), which is left out of the shares of the heat above. Our own correction for the longest sound waves, which phono3py's mesh samples poorly, gives 17% of the conductivity. In grains of 100 nm, whose walls scatter every phonon, it is 1.21 W/(m K), or 58% as much. That includes 0.16 W/(m K) of tunnelling, which was calculated again with the walls' scattering added to the modes' widths. Of the heat in those grains, tunnelling aside, half is carried below 33 cm⁻¹ and nine tenths below 80, and the lowest three branches carry 77%. With tunnelling, the conductivity within such a grain is 1.31 W/(m K) along a, 1.31 along b and 1.03 along c. Tunnelling isn't calculated again for the mean values without four-phonon scattering and with one isotope of each element, but is held at 0.16 W/(m K).", "By the fitted force constants, the lowest optical mode at Γ is 57 cm⁻¹, moving the atoms mostly perpendicular to c, with 43% of its kinetic energy on Se, 33% on Cu and 18% on Sn; and the lowest mode of the waves that double the cell, at q = (1/2, 1/2, 0), is 41 cm⁻¹, moving the atoms mostly perpendicular to c, with 54% of its kinetic energy on Cu and 46% on Se. A mode can be low because its atoms are heavy, so these shares needn't show which atom is held most loosely.", "At 600 K its phonons are strongly damped. Heat then also shifts their frequencies, which is left out, and can change the value by a third or more.", "A separate calculation of its harmonic spectrum, by frozen waves, found no imaginary mode at its own wavevectors."]}, "run_times": {"this_property": ["Drawing of randomly displaced supercells: 1 s on 4 vCPUs (AMD EPYC).", "r²SCAN single point, 144 runs: from 14 s (32 atoms, 24 k-points) to 64 s (40 atoms, 60 k-points) on 16 vCPUs (AMD EPYC), summing to 61 min.", "phono3py and FourPhonon, phonon Boltzmann transport with three-phonon scattering and randomly sampled four-phonon processes, after a fit of force constants to given forces (8 atoms, 1,210 three-phonon q-points): 2.6 min on 16 vCPUs (Intel Xeon).", "Together these used 17 vCPU-hours."]}}